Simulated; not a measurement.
{"formula": "Sc9MgZr2", "space_group": "P4/mmm", "property": "relaxed structure and formation energy", "method": {"name": "r²SCAN", "program": "dft", "known_error": "On alloys and other crystals with few anions or none in our tests, it missed measured formation enthalpies by 0.05 eV per atom and volumes by 1.5% on average. Its competing phases and elements may have used any of our builds. Put on one zero, their energies agreed within 0.13 meV per atom in nine of ten, but about one magnetic run in fifty ended in another state."}, "notes": ["A learned potential took the relaxation's first steps, and DFT finished it. No distortion of lower symmetry was looked for, except any that an order of spins or orbitals brings, so the crystal may be unstable against one.", "The hull is built from a list of measured and predicted phases of these elements, in the same method. Most of those were relaxed by a learned potential and then loosely by DFT, which in a few left the potential's cell as it was.", "In our tests the cohesive energies of 22 transition metals missed by 0.4 eV per atom on average, and a compound carries its elements' errors in proportion.", "The states at the Fermi level are averaged over about 0.1 eV.", "A label such as Sc1 counts that element's sites, in the structure's order.", "The formation energy is relative to hcp Sc (ferromagnetic in r²SCAN, unlike the real metal; the moments lower that metal by about 40 meV per Sc atom), hcp Mg and ω-Zr (lower in r²SCAN than its usual form).", "Our list of phases has no other structure of this formula, so none was compared.", "r²SCAN can give a metal moments that are too large, or that the real one lacks, and can choose the wrong order."], "caution": "Some of these results are doubtful; see the notes after them.", "values": {"formation_energy_eV_per_atom": 0.054, "energy_above_hull_meV_per_atom": 66, "cohesive_energy_eV_per_atom": 4.06, "band_gap_eV": 0.0, "states_at_fermi_level_per_eV_per_atom": 1.12, "unenhanced_sommerfeld_coefficient_mJ_per_K2_per_mol_of_atoms": 2.63, "density_g_per_cm3": 3.46, "volume_Å3_per_atom": 24.44, "magnetic_order": "ferrimagnetic", "kind_of_order_is_decided_in_this_method": false, "net_moment_μB_per_formula_unit": 1.79, "dimensions_of_bonding": 3, "is_polar": false, "nearest_neighbours_Å": {"Sc–Sc": 3.19, "Sc–Zr": 3.21, "Sc–Mg": 3.28}, "neighbours": {"Sc1": "8 Sc at 3.28 Å and 4 Mg at 3.29 Å [cuboctahedron]", "Sc2": "4 Zr at 3.24 Å and 8 Sc (4 at 3.26 and 4 at 3.29 Å) [cuboctahedron]", "Sc3": "8 Sc (4 at 3.19 and 4 at 3.26 Å) and 4 Zr at 3.29 Å [cuboctahedron]", "Sc4": "8 Sc (2 at 3.19, 2 at 3.28 and 4 at 3.29 Å), 2 Zr at 3.21 Å and 2 Mg at 3.28 Å [cuboctahedron]", "Mg": "12 Sc (8 at 3.28 and 4 at 3.29 Å) [cuboctahedron]", "Zr": "12 Sc (4 at 3.21, 4 at 3.24 and 4 at 3.29 Å) [cuboctahedron]"}, "lowest_mixture_of_other_formulas": [{"formula": "Sc", "share_of_atoms": 0.573}, {"formula": "Sc2MgZr", "space_group": "P4/mmm", "share_of_atoms": 0.333, "formation_energy_eV_per_atom": -0.032, "structure_is_from": "OQMD"}, {"formula": "ScZr8", "space_group": "P6/mmm", "share_of_atoms": 0.094, "formation_energy_eV_per_atom": -0.02, "structure_is_by_analogy": true}], "energy_above_that_mixture_meV_per_atom": 66}, "structure": {"cell": {"a": 4.647, "c": 13.584}, "sites": [["Sc", "1a", 0, 0, 0], ["Sc", "2e", 0, 0.5, 0.5], ["Sc", "2g", 0, 0, 0.3321], ["Sc", "4i", 0, 0.5, 0.1708], ["Mg", "1c", 0.5, 0.5, 0], ["Zr", "2h", 0.5, 0.5, 0.3341]], "relaxed_in": "r²SCAN", "before_relaxation": {"source": "a calculated one from the Alexandria database", "space_group": "P4/mmm", "cell": {"a": 4.575, "c": 13.715}, "sites": [["Sc", "1a", 0, 0, 0], ["Sc", "2e", 0, 0.5, 0.5], ["Sc", "2g", 0, 0, 0.3304], ["Sc", "4i", 0, 0.5, 0.1727], ["Mg", "1c", 0.5, 0.5, 0], ["Zr", "2h", 0.5, 0.5, 0.3353]]}}, "notes_on_the_results": {"notes": ["The magnetic order is undecided, since the lowest states are too close to rank with confidence."]}, "run_times": {"relaxation_and_ground_state": ["The learned potential PET-MAD, first guess at the structure, which DFT may not use (12 atoms): 11 s on 4 vCPUs (AMD EPYC).", "r²SCAN single point, 26 runs (12 atoms): from 13 s (128 k-points, light settings) to 2.8 min (128 k-points, spin-polarised, light settings) on 4 vCPUs (AMD EPYC), summing to 42 min.", "r²SCAN single point, 8 runs (spin-polarised): from 22 s (12 atoms, 324 k-points) to 3.5 min (24 atoms, 64 k-points, light settings) on 16 vCPUs (AMD EPYC), summing to 9.5 min.", "r²SCAN relaxation, with its SCF unconverged (12 atoms, 128 k-points, spin-polarised): 80 s on 16 vCPUs (AMD EPYC).", "r²SCAN relaxation (12 atoms, 128 k-points, spin-polarised, 6 steps): 6.8 min on 16 vCPUs (AMD EPYC).", "r²SCAN relaxation, 5 runs (spin-polarised): from 30 s (12 atoms, 128 k-points, 2 steps) to 4.0 min (24 atoms, 192 k-points, 3 steps) on 16 vCPUs, summing to 10 min.", "r²SCAN single point with band energies (12 atoms, 384 k-points, bands at 102 k-points, spin-polarised): 50 s on 16 vCPUs (AMD EPYC).", "Together these used 10 vCPU-hours."]}}